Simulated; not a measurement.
{"formula": "Y3Mg7Ru", "space_group": "P6_3/mmc", "property": "dilute substitutional solute", "of": {"solute": "Sn"}, "method": {"name": "r²SCAN supercell, relaxed in a fixed cell and corrected for its strain", "program": "dft", "known_error": "In pure non-magnetic metals, plain r²SCAN missed 22 measured heats of solution by 0.13 eV on average and up to 0.5, 32 changes of volume by 0.6 Å³ and up to 3.8, with transition metals' the worst, and 18 bindings with a vacancy by 0.07 eV and up to 0.2, and all three heats at saturation were 0.3 to 0.7 eV too high; no compound was checked."}, "notes": ["One atom of Sn took the place of one of Mg or Ru or Y in a supercell of 66 atoms that repeats every 10.2 Å, and the atoms were relaxed in the fixed cell. Each of five unlike sites was calculated.", "An element's sites are numbered in the order in which the structure lists them."], "values": {"replaces": "Mg", "site": ["Mg", "6h", 0.7736, 0.5472, 0.25], "heat_of_solution_from_its_element_eV": -1.11, "chemical_potential_of_the_replaced_atom_for_that_heat_from_its_element_eV": -0.08, "heat_of_solution_at_saturation_eV": 0.61, "change_of_volume_Å3_per_solute_atom": -3.1}, "structure": {"cell": {"a": 10.2, "c": 6.056}, "sites": [["Y", "6h", 0.1294, 0.2588, 0.25], ["Mg", "2c", "1/3", "2/3", 0.25], ["Mg", "6g", 0.5, 0, 0], ["Mg", "6h", 0.7736, 0.5472, 0.25], ["Ru", "2a", 0, 0, 0]], "relaxed_in": "r²SCAN", "starting_structure": "a calculated one from the Materials Cloud three-dimensional crystals database, as copied in the data set Massive Atomic Diversity"}, "ground_state": {"method": "r²SCAN", "program": "dft", "energy_above_hull_meV_per_atom": 0, "magnetic_order": "none"}, "notes_on_the_results": {"notes": ["Its heat of solution on Mg3 is −1.11 eV, counted from grey Sn (space group Fd-3m), so dissolving it gives off heat. That is for the growth of the host that favours the solute most, with a chemical potential, counted from the element at 0 K, of −0.08 eV for Mg, in equilibrium with solid YMg₂ from the Materials Project and solid Y₂Mg₂Ru (structure by analogy). The heat would be −1.01 eV on Mg2, −0.69 eV on Mg1, −0.57 eV on Ru and 0.47 eV on Y, in the growth that favours each. So those differences needn't be site preferences. The Sn prefers the site of Mg3 to that of Ru by 0.55 eV where the host is grown poorest in Mg, the site of Mg3 to that of Ru by 0.52 eV where it is poorest in Ru, and the site of Mg3 to that of Ru by 0.85 eV where it is poorest in Y. At saturation the heat on Mg3 is 0.61 eV, with chemical potentials, counted from the elements at 0 K, of −1.67 eV for Sn and −0.03 eV for Mg, in equilibrium with solid Y₂Mg₂Ru (structure by analogy), solid Y₅Sn₃ from the Materials Project and solid YMg₂₀Ru₂ (structure by analogy). That heat depends on how stable solid Y₂Mg₂Ru and solid YMg₂₀Ru₂ really are, for which only a predicted structure was used. The higher the heat at saturation, the less dissolves. r²SCAN puts grey tin about 0.1 eV too low beside the metal, which raises a heat that is counted from it.", "With the Sn on Mg3, relaxing moves the nearest atoms: 8 Mg by 0.01 Å inwards on average; 4 Y by 0.04 Å inwards. The Sn ends 0.04 Å off the site, and as nearest neighbours has 8 Mg at 2.99 to 3.63 Å and 4 Y at 3.41 Å. By the cell's stress and the host's bulk modulus, each atom of Sn would shrink the crystal by 3.1 Å³, or 12% of a mean atom's volume. This state has no moments, and no run started with one on the solute.", "On Mg2 the Sn would change the volume by −4.4 Å³, and has 8 Mg at 3.00 to 3.35 Å. On Mg1 it would change the volume by −3.3 Å³, and has 12 Mg at 3.30 to 3.59 Å and 3 Y at 3.58 Å. On Ru it would change the volume by +10.6 Å³, and has 2 Ru at 2.93 Å and 6 Y at 2.99 Å. On Y it would change the volume by −10.1 Å³, and has 2 Ru at 2.77 Å and 3 Mg at 3.22 Å.", "No site between the atoms was calculated. Each cell was relaxed again after the Sn had been pushed 0.3 Å off its place, so that no symmetry could hold it. That gained no more than 0.02 eV. A lower form may still have been missed. Zero-point motion and the entropy of vibrations are left out."]}, "run_times": {"this_property": ["Choice of a supercell: 2 s on 16 vCPUs (AMD EPYC).", "r²SCAN single point, 13 runs: from 15 s (22 atoms, 432 k-points) to 2.7 min (66 atoms, 144 k-points) on 16 vCPUs (AMD EPYC), summing to 18 min.", "r²SCAN relaxation in a fixed cell, 15 runs (66 atoms, 18 k-points): from 31 s (5 steps) to 3.0 min (7 steps) on 16 vCPUs (AMD EPYC), summing to 17 min.", "Together these used 9.4 vCPU-hours.", "Its runs, timed or not, include those on the perfect crystal, but not any shared ones behind its elements' energies and its competing phases."]}}